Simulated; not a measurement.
{"series": "dissociative adsorption, as the site's atoms change (reaction: Si₃H₈(g) → Si₂H₅* + SiH₃*; crystal: Si; face: (001)-2×1; cover of the other sites: H; site: neighbouring atoms of two dimers in one row)", "what_changes": "the site's atoms", "about": "These values are gathered from the members' own records, and the series may have further members that aren't given here. A pair of members is compared in the methods that have both. The methods disagree on it if two put it in opposite orders, each by more than any stated margin, and it's otherwise too close to tell if one is within that margin. Signs are counted likewise. A percentage is null where the mean size is within the margin. Agreement between methods doesn't show that they're right.", "quantities": [{"quantity": "the barrier from the lowest earlier minimum on the surface to the saddle, in eV", "methods_and_checks": ["Plane-wave PAW DFT on slabs in the DFT code, with no zero-point terms. A learned potential proposed the structures, r²SCAN+rVV10 converged them, and any other method is a single point on those. This sort of step missed our check against measurements. Against 3 measured activation energies of hydrides' and HCl's sticking on Si(001) and Ge(001), with zero-point terms added and the lowest of our mechanisms for each, r²SCAN+rVV10 was off by 0.33 eV on average (98% of their mean size), and too low in each. On the same structures the error was 0.26 eV (77%) in HSE06-D3(BJ), 0.21 eV (62%) in rev-vdW-DF2, 0.19 eV (57%) in RPBE. An apparent activation energy of sticking is only a rough measure of the saddle's energy from the gas. RPBE has no dispersion term, so can put a state that dispersion binds, as it does a large adsorbed molecule, far too high. The methods' agreement is therefore also counted without it."], "members": [{"member": "at neighbouring atoms of two dimers in one row (bare Ge and bare Ge)", "r²SCAN+rVV10": 0.24, "HSE06-D3(BJ)": 0.31, "rev-vdW-DF2": 0.31, "RPBE": 0.48}, {"member": "at neighbouring atoms of two dimers in one row (bare Si and bare Ge)", "note": "Its own record lists a doubt. Its reaction energy is for the product in which Si₂H₅ goes to the Ge atom and SiH₃ to the Si atom, and its other values are for a path on which Si₂H₅ goes to the Si atom and SiH₃ to the Ge atom.", "r²SCAN+rVV10": 0.31, "HSE06-D3(BJ)": 0.37, "rev-vdW-DF2": 0.33, "RPBE": 0.41}, {"member": "at neighbouring atoms of two dimers in one row (bare Si and bare Si)", "r²SCAN+rVV10": 0.28, "HSE06-D3(BJ)": 0.31, "rev-vdW-DF2": 0.15, "RPBE": 0.19}], "agreement": {"margin": 0.03, "all methods but RPBE": {"on_each_member's_sign": {"agree": 3, "disagree": 0}, "on_each_pair's_order": {"agree": 0, "disagree": 1, "too_close_to_tell": 2}}, "all methods": {"on_each_member's_sign": {"agree": 3, "disagree": 0}, "on_each_pair's_order": {"agree": 0, "disagree": 2, "too_close_to_tell": 1}}, "HSE06-D3(BJ) against r²SCAN+rVV10": {"on_each_member's_sign": {"agree": 3, "disagree": 0}, "on_each_pair's_order": {"agree": 1, "disagree": 0, "too_close_to_tell": 2}, "mean_difference": 0.0533, "mean_absolute_difference_as_percent_of_the_mean_size": 19.3, "mean_absolute_difference_in_changes_between_members_as_percent_of_their_mean_size": 57.1}, "rev-vdW-DF2 against r²SCAN+rVV10": {"on_each_member's_sign": {"agree": 3, "disagree": 0}, "on_each_pair's_order": {"agree": 0, "disagree": 1, "too_close_to_tell": 2}, "mean_difference": -0.0133, "mean_absolute_difference_as_percent_of_the_mean_size": 26.5, "mean_absolute_difference_in_changes_between_members_as_percent_of_their_mean_size": 285.7}, "RPBE against r²SCAN+rVV10": {"on_each_member's_sign": {"agree": 3, "disagree": 0}, "on_each_pair's_order": {"agree": 0, "disagree": 2, "too_close_to_tell": 1}, "mean_difference": 0.0833, "mean_absolute_difference_as_percent_of_the_mean_size": 51.8, "mean_absolute_difference_in_changes_between_members_as_percent_of_their_mean_size": 471.4}}}, {"quantity": "the largest rise on the whole way from the reactants to the products, any desorption included, in eV", "methods_and_checks": ["Plane-wave PAW DFT on slabs in the DFT code, with no zero-point terms. A learned potential proposed the structures, r²SCAN+rVV10 converged them, and any other method is a single point on those. This sort of step missed our check against measurements. Against 3 measured activation energies of hydrides' and HCl's sticking on Si(001) and Ge(001), with zero-point terms added and the lowest of our mechanisms for each, r²SCAN+rVV10 was off by 0.33 eV on average (98% of their mean size), and too low in each. On the same structures the error was 0.26 eV (77%) in HSE06-D3(BJ), 0.21 eV (62%) in rev-vdW-DF2, 0.19 eV (57%) in RPBE. An apparent activation energy of sticking is only a rough measure of the saddle's energy from the gas. RPBE has no dispersion term, so can put a state that dispersion binds, as it does a large adsorbed molecule, far too high. The methods' agreement is therefore also counted without it."], "members": [{"member": "at neighbouring atoms of two dimers in one row (bare Ge and bare Ge)", "r²SCAN+rVV10": 0.24, "HSE06-D3(BJ)": 0.31, "rev-vdW-DF2": 0.31, "RPBE": 0.62}, {"member": "at neighbouring atoms of two dimers in one row (bare Si and bare Ge)", "note": "Its own record lists a doubt. Its reaction energy is for the product in which Si₂H₅ goes to the Ge atom and SiH₃ to the Si atom, and its other values are for a path on which Si₂H₅ goes to the Si atom and SiH₃ to the Ge atom.", "r²SCAN+rVV10": 0.31, "HSE06-D3(BJ)": 0.37, "rev-vdW-DF2": 0.33, "RPBE": 0.47}, {"member": "at neighbouring atoms of two dimers in one row (bare Si and bare Si)", "r²SCAN+rVV10": 0.28, "HSE06-D3(BJ)": 0.31, "rev-vdW-DF2": 0.15, "RPBE": 0.53}], "agreement": {"margin": 0.03, "all methods but RPBE": {"on_each_member's_sign": {"agree": 3, "disagree": 0}, "on_each_pair's_order": {"agree": 0, "disagree": 1, "too_close_to_tell": 2}}, "all methods": {"on_each_member's_sign": {"agree": 3, "disagree": 0}, "on_each_pair's_order": {"agree": 0, "disagree": 3}}, "HSE06-D3(BJ) against r²SCAN+rVV10": {"on_each_member's_sign": {"agree": 3, "disagree": 0}, "on_each_pair's_order": {"agree": 1, "disagree": 0, "too_close_to_tell": 2}, "mean_difference": 0.0533, "mean_absolute_difference_as_percent_of_the_mean_size": 19.3, "mean_absolute_difference_in_changes_between_members_as_percent_of_their_mean_size": 57.1}, "rev-vdW-DF2 against r²SCAN+rVV10": {"on_each_member's_sign": {"agree": 3, "disagree": 0}, "on_each_pair's_order": {"agree": 0, "disagree": 1, "too_close_to_tell": 2}, "mean_difference": -0.0133, "mean_absolute_difference_as_percent_of_the_mean_size": 26.5, "mean_absolute_difference_in_changes_between_members_as_percent_of_their_mean_size": 285.7}, "RPBE against r²SCAN+rVV10": {"on_each_member's_sign": {"agree": 3, "disagree": 0}, "on_each_pair's_order": {"agree": 0, "disagree": 2, "too_close_to_tell": 1}, "mean_difference": 0.263, "mean_absolute_difference_as_percent_of_the_mean_size": 95.2, "mean_absolute_difference_in_changes_between_members_as_percent_of_their_mean_size": 314.3}}}, {"quantity": "the saddle's energy from the gas, in eV", "methods_and_checks": ["Plane-wave PAW DFT on slabs in the DFT code, with no zero-point terms. A learned potential proposed the structures, r²SCAN+rVV10 converged them, and any other method is a single point on those. This sort of step missed our check against measurements. Against 3 measured activation energies of hydrides' and HCl's sticking on Si(001) and Ge(001), with zero-point terms added and the lowest of our mechanisms for each, r²SCAN+rVV10 was off by 0.33 eV on average (98% of their mean size), and too low in each. On the same structures the error was 0.26 eV (77%) in HSE06-D3(BJ), 0.21 eV (62%) in rev-vdW-DF2, 0.19 eV (57%) in RPBE. An apparent activation energy of sticking is only a rough measure of the saddle's energy from the gas. RPBE has no dispersion term, so can put a state that dispersion binds, as it does a large adsorbed molecule, far too high. The methods' agreement is therefore also counted without it."], "members": [{"member": "at neighbouring atoms of two dimers in one row (bare Ge and bare Ge)", "r²SCAN+rVV10": -0.3, "HSE06-D3(BJ)": -0.48, "rev-vdW-DF2": -0.38, "RPBE": 0.62}, {"member": "at neighbouring atoms of two dimers in one row (bare Si and bare Ge)", "note": "Its own record lists a doubt. Its reaction energy is for the product in which Si₂H₅ goes to the Ge atom and SiH₃ to the Si atom, and its other values are for a path on which Si₂H₅ goes to the Si atom and SiH₃ to the Ge atom.", "r²SCAN+rVV10": -0.33, "HSE06-D3(BJ)": -0.52, "rev-vdW-DF2": -0.5, "RPBE": 0.47}, {"member": "at neighbouring atoms of two dimers in one row (bare Si and bare Si)", "r²SCAN+rVV10": -0.22, "HSE06-D3(BJ)": -0.47, "rev-vdW-DF2": -0.42, "RPBE": 0.53}], "agreement": {"margin": 0.03, "all methods but RPBE": {"on_each_member's_sign": {"agree": 3, "disagree": 0}, "on_each_pair's_order": {"agree": 1, "disagree": 1, "too_close_to_tell": 1}}, "all methods": {"on_each_member's_sign": {"agree": 0, "disagree": 3}, "on_each_pair's_order": {"agree": 1, "disagree": 1, "too_close_to_tell": 1}}, "HSE06-D3(BJ) against r²SCAN+rVV10": {"on_each_member's_sign": {"agree": 3, "disagree": 0}, "on_each_pair's_order": {"agree": 1, "disagree": 0, "too_close_to_tell": 2}, "mean_difference": -0.207, "mean_absolute_difference_as_percent_of_the_mean_size": 72.9, "mean_absolute_difference_in_changes_between_members_as_percent_of_their_mean_size": 63.6}, "rev-vdW-DF2 against r²SCAN+rVV10": {"on_each_member's_sign": {"agree": 3, "disagree": 0}, "on_each_pair's_order": {"agree": 1, "disagree": 1, "too_close_to_tell": 1}, "mean_difference": -0.15, "mean_absolute_difference_as_percent_of_the_mean_size": 52.9, "mean_absolute_difference_in_changes_between_members_as_percent_of_their_mean_size": 109.1}, "RPBE against r²SCAN+rVV10": {"on_each_member's_sign": {"agree": 0, "disagree": 3}, "on_each_pair's_order": {"agree": 1, "disagree": 1, "too_close_to_tell": 1}, "mean_difference": 0.823, "mean_absolute_difference_as_percent_of_the_mean_size": 290.6, "mean_absolute_difference_in_changes_between_members_as_percent_of_their_mean_size": 154.5}}}, {"quantity": "the adsorption energy, in eV", "methods_and_checks": ["Plane-wave PAW DFT on slabs in the DFT code, with no zero-point terms. A learned potential proposed the structures, r²SCAN+rVV10 converged them, and any other method is a single point on those. This sort of step missed our check against measurements. Against 3 measured activation energies of hydrides' and HCl's sticking on Si(001) and Ge(001), with zero-point terms added and the lowest of our mechanisms for each, r²SCAN+rVV10 was off by 0.33 eV on average (98% of their mean size), and too low in each. On the same structures the error was 0.26 eV (77%) in HSE06-D3(BJ), 0.21 eV (62%) in rev-vdW-DF2, 0.19 eV (57%) in RPBE. An apparent activation energy of sticking is only a rough measure of the saddle's energy from the gas. RPBE has no dispersion term, so can put a state that dispersion binds, as it does a large adsorbed molecule, far too high. The methods' agreement is therefore also counted without it."], "members": [{"member": "at neighbouring atoms of two dimers in one row (bare Ge and bare Ge)", "r²SCAN+rVV10": -0.54, "HSE06-D3(BJ)": -0.79, "rev-vdW-DF2": -0.7, "RPBE": 0.14}, {"member": "at neighbouring atoms of two dimers in one row (bare Si and bare Ge)", "note": "Its own record lists a doubt. Its reaction energy is for the product in which Si₂H₅ goes to the Ge atom and SiH₃ to the Si atom, and its other values are for a path on which Si₂H₅ goes to the Si atom and SiH₃ to the Ge atom.", "r²SCAN+rVV10": -0.64, "HSE06-D3(BJ)": -0.89, "rev-vdW-DF2": -0.83, "RPBE": 0.06}, {"member": "at neighbouring atoms of two dimers in one row (bare Si and bare Si)", "r²SCAN+rVV10": -0.5, "HSE06-D3(BJ)": -0.77, "rev-vdW-DF2": -0.56, "RPBE": 0.33}], "agreement": {"margin": 0.03, "all methods but RPBE": {"on_each_member's_sign": {"agree": 3, "disagree": 0}, "on_each_pair's_order": {"agree": 2, "disagree": 0, "too_close_to_tell": 1}}, "all methods": {"on_each_member's_sign": {"agree": 0, "disagree": 3}, "on_each_pair's_order": {"agree": 2, "disagree": 0, "too_close_to_tell": 1}}, "HSE06-D3(BJ) against r²SCAN+rVV10": {"on_each_member's_sign": {"agree": 3, "disagree": 0}, "on_each_pair's_order": {"agree": 2, "disagree": 0, "too_close_to_tell": 1}, "mean_difference": -0.257, "mean_absolute_difference_as_percent_of_the_mean_size": 45.8, "mean_absolute_difference_in_changes_between_members_as_percent_of_their_mean_size": 14.3}, "rev-vdW-DF2 against r²SCAN+rVV10": {"on_each_member's_sign": {"agree": 3, "disagree": 0}, "on_each_pair's_order": {"agree": 3, "disagree": 0}, "mean_difference": -0.137, "mean_absolute_difference_as_percent_of_the_mean_size": 24.4, "mean_absolute_difference_in_changes_between_members_as_percent_of_their_mean_size": 92.9}, "RPBE against r²SCAN+rVV10": {"on_each_member's_sign": {"agree": 0, "disagree": 3}, "on_each_pair's_order": {"agree": 3, "disagree": 0}, "mean_difference": 0.737, "mean_absolute_difference_as_percent_of_the_mean_size": 131.5, "mean_absolute_difference_in_changes_between_members_as_percent_of_their_mean_size": 107.1}}}, {"quantity": "the reaction energy, in eV", "methods_and_checks": ["Plane-wave PAW DFT on slabs in the DFT code, with no zero-point terms. A learned potential proposed the structures, r²SCAN+rVV10 converged them, and any other method is a single point on those. This sort of step missed our check against measurements. Against 3 measured activation energies of hydrides' and HCl's sticking on Si(001) and Ge(001), with zero-point terms added and the lowest of our mechanisms for each, r²SCAN+rVV10 was off by 0.33 eV on average (98% of their mean size), and too low in each. On the same structures the error was 0.26 eV (77%) in HSE06-D3(BJ), 0.21 eV (62%) in rev-vdW-DF2, 0.19 eV (57%) in RPBE. An apparent activation energy of sticking is only a rough measure of the saddle's energy from the gas. RPBE has no dispersion term, so can put a state that dispersion binds, as it does a large adsorbed molecule, far too high. The methods' agreement is therefore also counted without it."], "members": [{"member": "at neighbouring atoms of two dimers in one row (bare Ge and bare Ge)", "r²SCAN+rVV10": -2.5, "HSE06-D3(BJ)": -2.79, "rev-vdW-DF2": -2.4, "RPBE": -1.61}, {"member": "at neighbouring atoms of two dimers in one row (bare Si and bare Ge)", "note": "Its own record lists a doubt. Its reaction energy is for the product in which Si₂H₅ goes to the Ge atom and SiH₃ to the Si atom, and its other values are for a path on which Si₂H₅ goes to the Si atom and SiH₃ to the Ge atom.", "r²SCAN+rVV10": -2.67, "HSE06-D3(BJ)": -2.95, "rev-vdW-DF2": -2.63, "RPBE": -1.84}, {"member": "at neighbouring atoms of two dimers in one row (bare Si and bare Si)", "r²SCAN+rVV10": -2.83, "HSE06-D3(BJ)": -3.12, "rev-vdW-DF2": -2.84, "RPBE": -1.96}], "agreement": {"margin": 0.03, "all methods but RPBE": {"on_each_member's_sign": {"agree": 3, "disagree": 0}, "on_each_pair's_order": {"agree": 3, "disagree": 0}}, "all methods": {"on_each_member's_sign": {"agree": 3, "disagree": 0}, "on_each_pair's_order": {"agree": 3, "disagree": 0}}, "HSE06-D3(BJ) against r²SCAN+rVV10": {"on_each_member's_sign": {"agree": 3, "disagree": 0}, "on_each_pair's_order": {"agree": 3, "disagree": 0}, "mean_difference": -0.287, "mean_absolute_difference_as_percent_of_the_mean_size": 10.8, "mean_absolute_difference_in_changes_between_members_as_percent_of_their_mean_size": 3.0}, "rev-vdW-DF2 against r²SCAN+rVV10": {"on_each_member's_sign": {"agree": 3, "disagree": 0}, "on_each_pair's_order": {"agree": 3, "disagree": 0}, "mean_difference": 0.0433, "mean_absolute_difference_as_percent_of_the_mean_size": 1.9, "mean_absolute_difference_in_changes_between_members_as_percent_of_their_mean_size": 33.3}, "RPBE against r²SCAN+rVV10": {"on_each_member's_sign": {"agree": 3, "disagree": 0}, "on_each_pair's_order": {"agree": 3, "disagree": 0}, "mean_difference": 0.863, "mean_absolute_difference_as_percent_of_the_mean_size": 32.4, "mean_absolute_difference_in_changes_between_members_as_percent_of_their_mean_size": 18.2}}}]}